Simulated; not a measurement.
{"formula": "Nb3CrFe8", "space_group": "R3m", "property": "relaxed structure and formation energy", "method": {"name": "r²SCAN", "program": "dft", "known_error": "On magnetic metals in our tests, it missed measured formation enthalpies by 0.08 eV per atom and volumes by 2% on average. Its competing phases and elements may have used any of our builds. Put on one zero, their energies agreed within 0.13 meV per atom in nine of ten, but about one magnetic run in fifty ended in another state."}, "notes": ["A learned potential took the relaxation's first steps, and DFT finished it. No distortion of lower symmetry was looked for, except any that an order of spins or orbitals brings, so the crystal may be unstable against one.", "The hull is built from a list of measured and predicted phases of these elements, in the same method. Most of those were relaxed by a learned potential and then loosely by DFT, which in a few left the potential's cell as it was.", "In our tests the cohesive energies of 22 transition metals missed by 0.4 eV per atom on average, and a compound carries its elements' errors in proportion.", "The states at the Fermi level are averaged over about 0.1 eV.", "A label such as Nb1 counts that element's sites, in the structure's order.", "The formation energy is relative to bcc Nb, antiferromagnetic bcc Cr and ferromagnetic bcc Fe.", "Our list of phases has no other structure of this formula, so none was compared.", "r²SCAN puts the magnetic metals Cr, Fe and Co too low in energy beside many of their compounds, so one that has been made can seem unstable, most of all where that element is among its competing phases. In our tests, the formation energies of CoSb, Co₂P, Zr₂Co, HfCo₂, FeGe, FeSi and Cr₃Si lay about 0.1 to 0.2 eV per atom above measured ones, but those of Pt's alloys with Cr or Fe (CrPt₃, FePt, FePt₃ and Fe₃Pt) lay about as far below.", "r²SCAN can give a metal moments that are too large, or that the real one lacks, and can choose the wrong order."], "values": {"formation_energy_eV_per_atom": 0.019, "energy_above_hull_meV_per_atom": 41, "cohesive_energy_eV_per_atom": 4.99, "band_gap_eV": 0.0, "states_at_fermi_level_per_eV_per_atom": 0.64, "unenhanced_sommerfeld_coefficient_mJ_per_K2_per_mol_of_atoms": 1.51, "density_g_per_cm3": 8.03, "volume_Å3_per_atom": 13.4, "magnetic_order": "ferrimagnetic", "kind_of_order_is_decided_in_this_method": true, "net_moment_μB_per_formula_unit": 19.42, "dimensions_of_bonding": 3, "is_polar": true, "nearest_neighbours_Å": {"Fe–Fe": 2.41, "Nb–Fe": 2.77, "Cr–Fe": 2.83}, "neighbours": {"Nb1": "12 Fe (3 at 2.77, 3 at 2.82 and 6 at 2.89 Å), 3 Cr at 2.93 Å and 1 Nb at 3.05 Å", "Nb2": "12 Fe (9 at 2.84 and 3 at 2.85 Å) and 4 Nb (3 at 3.01 and 1 at 3.05 Å)", "Nb3": "12 Fe (6 at 2.78, 3 at 2.86 and 3 at 2.96 Å), 1 Cr at 2.86 Å and 3 Nb at 3.01 Å", "Cr": "12 Fe (3 at 2.83, 3 at 2.84 and 6 at 2.85 Å) and 4 Nb (1 at 2.86 and 3 at 2.93 Å)", "Fe1": "6 Fe at 2.42 Å, 3 Nb at 2.82 Å and 3 Cr at 2.84 Å [icosahedron]", "Fe2": "6 Fe (3 at 2.42 and 3 at 2.43 Å) and 6 Nb (3 at 2.84 and 3 at 2.86 Å) [icosahedron]", "Fe3": "6 Fe at 2.42 Å, 1 Cr at 2.83 Å and 5 Nb (2 at 2.84, 2 at 2.89 and 1 at 2.96 Å) [icosahedron]", "Fe4": "6 Fe (2 at 2.41, 1 at 2.42 and 3 at 2.43 Å), 4 Nb (1 at 2.77, 2 at 2.78 and 1 at 2.85 Å) and 2 Cr at 2.85 Å [icosahedron]"}, "lowest_mixture_of_other_formulas": [{"formula": "NbFe5", "space_group": "F-43m", "share_of_atoms": 0.587, "formation_energy_eV_per_atom": -0.019, "structure_is_from": "Alexandria"}, {"formula": "Nb6Fe7", "space_group": "R-3m", "share_of_atoms": 0.33, "formation_energy_eV_per_atom": -0.033, "structure_is_from": "the Materials Project"}, {"formula": "Cr", "share_of_atoms": 0.083}], "energy_above_that_mixture_meV_per_atom": 41}, "structure": {"cell": {"a": 4.841, "c": 23.768}, "sites": [["Nb", "3a", 0, 0, 0], ["Nb", "3a", 0, 0, 0.1283], ["Nb", "3a", 0, 0, 0.509], ["Cr", "3a", 0, 0, 0.6294], ["Fe", "3a", 0, 0, 0.3162], ["Fe", "3a", 0, 0, 0.8159], ["Fe", "9b", 0.1668, 0.8332, 0.3994], ["Fe", "9b", 0.1671, 0.8329, 0.8996]], "relaxed_in": "r²SCAN", "before_relaxation": {"source": "a calculated one from the Alexandria database", "space_group": "R3m", "cell": {"a": 4.803, "c": 23.424}, "sites": [["Nb", "3a", 0, 0, 0], ["Nb", "3a", 0, 0, 0.1276], ["Nb", "3a", 0, 0, 0.5092], ["Cr", "3a", 0, 0, 0.6303], ["Fe", "3a", 0, 0, 0.316], ["Fe", "3a", 0, 0, 0.8164], ["Fe", "9b", 0.1671, 0.8329, 0.3999], ["Fe", "9b", 0.1674, 0.8326, 0.8995]]}}, "run_times": {"relaxation_and_ground_state": ["The learned potential PET-OMat, first guess at the structure, which DFT may not use (12 atoms): 9 s on 4 vCPUs (AMD EPYC).", "r²SCAN single point, 2 runs (12 atoms, spin-polarised): 37 s (64 k-points) and 80 s (256 k-points, light settings) on 4 vCPUs (AMD EPYC).", "r²SCAN relaxation, 5 runs (spin-polarised): from 25 s (12 atoms, 256 k-points, 6 steps) to 1.8 min (24 atoms, 120 k-points, 8 steps) on 16 vCPUs (AMD EPYC), summing to 4.2 min.", "r²SCAN single point, 17 runs (12 atoms, 256 k-points, light settings): from 18 s to 47 s (spin-polarised) on 4 vCPUs (AMD EPYC), summing to 9.1 min.", "r²SCAN single point, 23 runs (spin-polarised): from 12 s to 64 s (both of those: 24 atoms, 128 k-points, light settings) on 16 vCPUs (AMD EPYC), summing to 9.3 min.", "r²SCAN single point with band energies (12 atoms, 784 k-points, bands at 154 k-points, spin-polarised): 41 s on 16 vCPUs (AMD EPYC).", "Together these used 4.5 vCPU-hours."]}}